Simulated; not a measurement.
{"formula": "Ba2IrPtZn6", "space_group": "Fm-3m", "property": "orbital make-up of the electronic states", "method": {"name": "r²SCAN, with Löwdin's projections of the states", "program": "our DFT code", "known_error": "In our tests on 61 crystals, our DFT code and VASP agreed within 0.05 eV on a centre and 1 point on a share nine times in ten, but another choice of orbitals often changes a share by 10 to 60% of itself, and typically moves a centre by 0.1 eV, or by 0.3 for an early metal's d and 0.7 for a metal's p."}, "notes": ["Our DFT code projects the states on free atoms' orbitals, made orthogonal by Löwdin's method, and our own script averages over energy, so counts and shares are approximate.", "A shell's centre is the mean energy of the middle 80% of its filled states, over all its element's atoms, and its marks are the means around their 10% and 90% points. Its count includes its share of the bonds, so a formally empty shell has one too.", "In our tests against measurement (in arXiv:1505.05245 and arXiv:2007.11150), r²SCAN put the d states of Zn and Cd 1.6 to 3.2 eV too high.", "Energies are from the Fermi level, and states are counted down to −12 eV, or −17 for Ba 5p and Zn 3d. A shell may have gaps between its marks, so its centre is a mean and needn't be a level. Weight in a distant band can pull a mark far out, and the centre too.", "Densities of states are of both spins, and are converged to about 5%, except beside narrow peaks and in dips. Those at the Fermi level are averaged over about 0.1 eV, so beside a steep edge they take in its tail.", "The empty d shell of Ba is projected on for the shares, and not for the counts.", "The d shell of Ba is wide enough to take in part of the neighbours' states, so its weight at the Fermi level can be too high.", "These states are calculated without spin–orbit coupling, which would split Ba 5p, Ir 5d and Pt 5d."], "caution": "Some of these results are doubtful; see the notes after them.", "structure": {"cell": {"a": 9.758}, "sites": [["Ba", "8c", 0.25, 0.25, 0.25], ["Ir", "4a", 0, 0, 0], ["Pt", "4b", 0.5, 0.5, 0.5], ["Zn", "24e", 0.2486, 0, 0]], "relaxed_in": "r²SCAN", "starting_structure": "a calculated one from the Alexandria database"}, "values": {"filled_shells": {"Ba 5p": {"electrons_per_atom": 6.0, "centre_eV": -14.25, "lower_mark_eV": -14.3, "upper_mark_eV": -14.2}, "Ir 5d": {"electrons_per_atom": 8.7, "centre_eV": -2.61, "lower_mark_eV": -4.9, "upper_mark_eV": -1.7}, "Pt 5d": {"electrons_per_atom": 9.4, "centre_eV": -3.52, "lower_mark_eV": -5.5, "upper_mark_eV": -2.5}, "Zn 3d": {"electrons_per_atom": 10.0, "centre_eV": -7.09, "lower_mark_eV": -7.4, "upper_mark_eV": -6.8}}, "states_at_the_fermi_level_per_eV_per_atom": 0.21, "mean_states_per_eV_per_atom_in_ranges_from_the_fermi_level": {"−1.5 to 0 eV": 0.33, "−0.3 to 0 eV": 0.36, "0 to 0.3 eV": 0.19, "0 to 1.5 eV": 0.36}, "shares_at_the_fermi_level_percent": {"Ba 5d": 40, "Ir 5d": 5, "Pt 5d": 4, "Zn 3d": 1, "the rest": 50}, "states_at_the_fermi_level_per_eV_per_atom_of_its_element": {"Ba 5d": 0.41, "Ir 5d": 0.1, "Pt 5d": 0.079, "Zn 3d": 0.005}}, "ground_state": {"method": "r²SCAN", "program": "our DFT code", "energy_above_hull_meV_per_atom": 0, "magnetic_order": "none"}, "notes_on_the_results": {"notes": ["Within 1.5 eV of the Fermi level the density of states, per eV and atom and averaged over about 0.1 eV, is highest (0.73) at +0.65 eV. It stays above half of that from +0.38 to +0.97 eV. Within 1.5 eV of the Fermi level it is lowest (0.13) at the lower end of that range.", "The rest of the states lies in shells that aren't named, such as most elements' outer s, or in no orbital, as between the atoms. At the Fermi level it is so large that the named shells are a poor description. Most metals' empty p shells aren't projected on, so their neighbours' counts and shares take in part of that weight."]}, "run_times": {"this_property": ["Our DFT code, r²SCAN single point with density of states, 2 runs (10 atoms, 7×7×7 k-mesh, 12×12×12 k-mesh for the density of states): 14 to 15 s each on 16 vCPUs (AMD EPYC).", "Of these, the runs added for the analysis of the shells (methods run: r²SCAN) used 3.7 vCPU-minutes.", "Of these, the runs added for the analysis of the Fermi level (methods run: r²SCAN) used 4.0 vCPU-minutes.", "A calculation may also rest on runs that weren't added for it."]}}